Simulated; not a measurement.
{"film": "amorphous InGaZnO₄ of low density (5.53 g/cm³)", "defect": "one H in an oxygen vacancy", "method": "Plane-wave PAW DFT in VASP 6.6.1, with the potentials In_d, Ga_d_GW, Zn, O and H, at 450 eV, in a periodic amorphous cell of about 72 metal atoms, made self-consistent at the one k-point (¼, ¼, ¼). Each run begins with a rough one in PBEsol, which in a charged cell gives a BRMIX warning, as it starts from neutral atoms. Every run is a single point at a structure that r²SCAN relaxed in our DFT code, in a cell that a learned potential had quenched. A defect's structure is a minimum from a search about one site. It needn't be the lowest there, nor its charge the stable one. The cell has one defect for about 100 O, and a uniform background cancels any charge. Its O are matched to the perfect film's by the least movement, which also names any vacant site, and a distance from the defect is from the nearest of that site and its H. r²SCAN and LAK are meta-GGAs, and HSE06 is a screened hybrid. A shift is a core electron's binding energy, as XPS sees it, less its element's mean in the perfect cell. An initial-state shift has no hole, and is that of the depth of r²SCAN's 1s level, for the metals too. A shift with the hole comes from the cost in total energy of taking an electron from one atom's O 1s, In 3d, Ga 2p or Zn 2p shell and out of the cell, while the valence electrons relax, without spin, and the atoms and the other core electrons are held. That cost less the 1s level's depth is set against its mean over eight O, or two atoms of that metal, drawn at random from the perfect cell, and the difference is added to the initial-state shift. A defect's cell is aligned with the perfect one on the levels of the half of the atoms that lie furthest from the defect. The atoms described are any hydroxyl's O, the nearest metal to any H on metal and, where electrons are trapped, the nearby metal or pair of metals whose spheres gain most s electrons in r²SCAN. Beside an H, those must also match the metals that hold the electrons in our DFT code. If that leaves no O or no metal, the most changed one is added, which is that within 4 Å whose 1s level the defect moves most, up or down. In, Ga and Zn count as bonded to O within 2.65, 2.35 and 2.5 Å, and to H within 2.45, 2.2 and 2.25, and H to O within 1.3.", "film's_making": "The film is modelled by 8 cubic, periodic and stoichiometric cells of 168 atoms, with no surface and no hydrogen of their own. A learned potential cooled each from a melt, at 10 K/ps from 1,900 to 700 K, in a swollen box that it then released, which left it less dense, with wider voids. r²SCAN relaxed the cells to zero pressure, though a cube keeps a shear stress of about 1 GPa, and aged them: it put a vacancy (neutral, and +2) or a proton at each O, or a hydride beside each metal atom, relaxed, undid that and relaxed again, and kept any form that was over 0.04 eV lower with no O–O or metal–metal bond. A wider search can still find lower ones. A sputtered or ALD film isn't made so, and its structure may differ.", "known_errors": "An initial-state shift can have the wrong sign beside a defect: in our first 450 or so defects, r²SCAN's hole added 0.4 to 1.0 eV at a hydroxyl, and took 0.3 to 1.0 eV from a metal with trapped electrons, 0.2 ± 0.1 from a hydride's metal and 0.1 ± 0.2 from an O beside a vacancy. Beside a charged defect that was alone, with no free carriers, the shifts would be roughly 0.2 eV higher for each positive charge and lower for each negative one, which can be 100% of them, and that isn't added. The few drawn atoms leave the zero of the shifts with a hole unsure by about 0.04 eV, or 8% of a shift of 0.5 eV. In five defects' cells, a cutoff of 600 eV or four k-points moved r²SCAN's shifts by at most 0.01 eV, or 2% of their mean size. Between gases, such shifts were within about 5% of those of PySCF with all electrons, though each metal had only two or three gases. No larger cell was tried, and no second code has repeated a film.", "lab_check": "Against hydroxyls' measured O 1s shifts in eight crystalline hydroxides and oxyhydroxides, r²SCAN's were 14% (0.16 eV) off on average, mostly too small, which passes our bar of 25%. LAK's and HSE06's were 12% off. In amorphous InGaZnO₄, ZnGa₂O₄ and ZnAl₂O₄, seven separations of O 1s from a metal's line, less the same in that metal's own oxide, were 92% (0.23 eV) off in r²SCAN, which misses that bar, though the sources themselves scatter by 0.1 to 0.3 eV. The shifts of metal–metal bonds in GaSe and InSe had the right sign and were 33% too small, but are too few for a test. No shift at a vacancy or a hydride was checked.", "series": "XPS shifts: single H atoms in oxygen vacancies in amorphous InGaZnO₄ of low density (5.53 g/cm³)", "cell": {"name": "cell 4, site 86", "atoms_with_no_defect": "In24 Ga24 Zn24 O96", "side_Å": 13.16, "film's_density_g/cm³": 5.53}, "charge": "−1", "hydrogen_is": "H on metal", "metals_about_the_vacant_site_in_the_perfect_film": "InGaZn", "atoms_within_4_Å_of_the_defect_or_described_below,_by_their_numbers_in_this_cell,_xyz_in_Å": "the vacant site: 0.27 -0.06 0.14; H 167: 0.00 0.00 0.00; Ga 47: -0.69 -0.84 -1.21; Zn 50: -0.89 0.91 1.34; O 153: 0.42 0.03 2.67; In 16: 2.26 -0.57 1.81; O 106: 0.80 -1.65 -2.00; Ga 31: 2.31 -0.60 -1.69; O 89: -2.11 1.83 0.04; O 126: -1.39 0.33 -2.43; O 122: 2.80 -1.38 -0.09; O 108: -1.89 -2.09 -0.63; O 165: -2.17 -0.46 2.00; Ga 37: -1.56 2.05 -1.74; O 94: 0.07 2.88 -1.59; O 78: 2.67 1.15 -2.11; Ga 32: -2.98 -1.68 0.83; O 149: -0.58 2.66 2.27; In 6: -0.84 -1.47 3.41; Ga 25: 1.37 -3.45 -1.52; In 20: 4.39 1.04 1.70", "about_this_form": ["Its H is bonded as at charge +1, and metals nearby trap the two further electrons. Except in Ga-rich films with no In, such forms nearly always lie over their site's form at +1 in HSE06, even with the Fermi level at the conduction edge."], "atoms": [{"line": "O 1s of atom 153", "is": "the most changed O within 4 Å", "neighbours_(and_how_many_O_each_metal_has)": "Zn at 2.06 Å (4 O), In at 2.09 Å (5 O), In at 2.12 Å (3 O), In at 2.17 Å (5 O)", "from_the_defect_Å": 2.53, "in_the_perfect_film": "In at 2.06 Å (5 O), In at 2.10 Å (5 O), In at 2.12 Å (5 O), Zn at 2.23 Å (5 O)", "moved_from_there_Å": 0.27, "initial-state_shift_in_r²SCAN_eV": 0.62, "of_which_the_change_from_the_perfect_film_eV": 0.58, "shift_with_the_hole_eV": {"r²SCAN": 0.34, "LAK": 0.32, "HSE06": 0.37}}, {"line": "Ga 2p of atom 47", "is": "the nearest metal to an H on metal", "neighbours": "O at 1.82, 1.83 and 1.87 Å; H at 1.62 Å; nearest metal Ga at 3.05 Å", "from_the_defect_Å": 1.62, "in_the_perfect_film": "O at 1.81, 1.83, 1.86 and 1.90 Å; nearest metal Ga at 3.06 Å", "moved_from_there_Å": 0.14, "initial-state_shift_in_r²SCAN_eV": 0.96, "of_which_the_change_from_the_perfect_film_eV": 0.63, "shift_with_the_hole_eV": {"r²SCAN": 0.83, "LAK": 0.84, "HSE06": 0.89}}, {"line": "In 3d of atom 16", "is": "a metal with a share of the trapped electrons", "neighbours": "O at 2.11, 2.12 and 2.13 Å; nearest metal In at 2.68 Å", "from_the_defect_Å": 2.64, "in_the_perfect_film": "O at 2.09, 2.10, 2.12, 2.13 and 2.16 Å; nearest metal Ga at 3.16 Å", "moved_from_there_Å": 1.07, "s_electrons_gained_in_r²SCAN": 0.18, "initial-state_shift_in_r²SCAN_eV": 0.57, "of_which_the_change_from_the_perfect_film_eV": 0.34, "shift_with_the_hole_eV": {"r²SCAN": 0.07, "LAK": 0.03, "HSE06": 0.07}}, {"line": "In 3d of atom 20", "is": "a metal with a share of the trapped electrons", "neighbours": "O at 2.09, 2.15, 2.22 and 2.28 Å; nearest metal In at 2.68 Å", "from_the_defect_Å": 4.54, "in_the_perfect_film": "O at 2.10, 2.10, 2.11, 2.16 and 2.27 Å; nearest metal Zn at 3.11 Å", "moved_from_there_Å": 0.26, "s_electrons_gained_in_r²SCAN": 0.12, "initial-state_shift_in_r²SCAN_eV": 0.26, "of_which_the_change_from_the_perfect_film_eV": -0.07, "shift_with_the_hole_eV": {"r²SCAN": -0.21, "LAK": -0.26, "HSE06": -0.25}}], "other_atoms_within_4_Å": {"columns": "the atom (and its neighbours), its distance from the defect in Å, its initial-state shift in r²SCAN, and the change in that from the perfect film, in eV", "rows": ["Zn 50 (4 O and 1 H, was 5 O) 1.84 0.67 0.93", "O 106 (Ga3) 2.71 1.20 0.34", "Ga 31 (4 O) 2.79 0.36 -0.11", "O 89 (GaZn3) 2.80 0.52 0.26", "O 126 (Ga2Zn) 2.82 0.67 0.29", "O 122 (InGaZn, was In2Ga) 2.86 0.04 -0.46", "O 108 (InGa2) 2.89 0.96 0.11", "O 165 (In2GaZn) 2.99 0.40 0.12", "Ga 37 (4 O) 3.10 0.19 0.21", "O 94 (Ga2Zn) 3.29 -0.10 0.26", "O 78 (GaZn3) 3.51 0.44 0.37", "Ga 32 (4 O) 3.52 0.40 0.06", "O 149 (In2Zn3) 3.54 0.31 0.10", "In 6 (5 O) 3.73 0.14 0.25", "Ga 25 (4 O) 3.93 0.42 -0.03"]}, "initial-state_shifts_in_r²SCAN_of_the_cell's_95_O": {"mean_change_from_the_perfect_film_of_the_10_within_4_Å_eV": 0.2, "greatest_eV": {"here": 1.2, "at_the_same_sites_in_the_perfect_film": 0.95}, "number_over_+0.8_eV": {"here": 3, "at_the_same_sites_in_the_perfect_film": 4}}, "rough_addition_to_the_shifts_beside_the_defect_if_it_were_alone,_with_no_background_or_free_carriers,_as_a_point_charge_in_the_film's_calculated_static_permittivity_eV": -0.23, "mean_seconds_for_one_hole_on_16_vCPUs,_with_the_last_two_starting_from_r²SCAN's_orbitals": {"the start in PBEsol": 210, "r²SCAN": 348, "LAK": 422, "HSE06": 2281}, "run_times": ["r²SCAN ground state, with core levels and field gradients, in VASP, 2 runs (168 atoms): 605 to 674 s each on 16 vCPUs (AMD EPYC).", "single points with a core hole in r²SCAN, then LAK, then HSE06, in VASP, 4 runs (168 atoms): 2,905 to 4,032 s each on 16 vCPUs (AMD EPYC, Intel Xeon).", "LAK ground state, with core levels and field gradients, in VASP (168 atoms): 753 s on 16 vCPUs (Intel Xeon).", "HSE06 ground state, with core levels and field gradients, in VASP (168 atoms): 3,133 s on 16 vCPUs (Intel Xeon)."]}